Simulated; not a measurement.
{"formula": "Sc5SnGe2", "space_group": "I4/mcm", "property": "plasma frequency and Fermi velocity", "method": {"name": "r²SCAN", "program": "The DFT code and BoltzTraP2 26.3.1", "known_error": "In our tests on 28 metals, its plasma frequencies missed the measured ones by 13% in the median and were mostly too high, most of all in the magnets Fe and FeSn, at 1.7 and 2.6 times the measured."}, "notes": ["BoltzTraP2 interpolated the bands from 180 irreducible k-points. The sums over the Fermi surface are at 300 K, without spin–orbit coupling. The plasma frequency is Drude's, unscreened. All electrons are taken to have one mean free path λ, which isn't calculated. Correlations that make electrons heavier are left out.", "These are the figures of the magnetic order that is given, and can change much with that order."], "caution": "The crystal's structure or ground state is in some doubt; see the notes after the results.", "structure": {"cell": {"a": 7.35, "c": 12.674}, "sites": [["Sc", "4c", 0, 0, 0], ["Sc", "16l", 0.1557, 0.6557, 0.1425], ["Sn", "4a", 0, 0, 0.25], ["Ge", "8h", 0.3531, 0.8531, 0]], "relaxed_in": "r²SCAN", "starting_structure": "a calculated one from the Alexandria database"}, "values": {"plasma_frequency_eV": 1.68, "rms_fermi_velocity_1e5_m_per_s": 1.74, "resistivity_times_mean_free_path_1e-16_ohm_m2": 35.5, "lowest_plasma_frequency_eV": 1.61, "highest_plasma_frequency_eV": 1.72, "resistivity_times_mean_free_path_along_best_axis_1e-16_ohm_m2": 35.3, "resistivity_times_mean_free_path_along_worst_axis_1e-16_ohm_m2": 35.8, "spin_polarisation_of_current_percent": 16}, "ground_state": {"method": "r²SCAN", "program": "dft", "energy_above_hull_meV_per_atom": 46, "magnetic_order": "ferromagnetic"}, "notes_on_the_results": {"notes": ["The plasma frequency is 1.72 eV in the ab plane and 1.61 along c, with a root mean square of 1.68.", "The resistivity times λ is 35.3 × 10⁻¹⁶ Ω m² in the ab plane and 35.8 along c, with a harmonic mean of 35.5.", "The mean plasma frequency is 1.28 eV for the majority spin and 1.09 eV for the minority spin, which add in squares. In these sums the two spins have 0.64 and 0.13 states per eV and atom, with root-mean-square velocities of 1.45 and 2.75 × 10⁵ m/s. With one relaxation time, the current's spin polarisation is 16%, in favour of the majority spin.", "The remaining notes are on the crystal's structure and ground state.", "DFT often gives a metal weak moments that the real one lacks, so this one's may not be real."]}, "run_times": {"this_property": ["r²SCAN single point with band energies, 5 runs (16 atoms, 245 k-points, spin-polarised): from 26 s (bands at 30 k-points) to 1.7 min (bands at 320 k-points) on 16 vCPUs, summing to 5.1 min.", "BoltzTraP2, band interpolation and Boltzmann transport, 3 runs (16 atoms): from 4 s (19 bands, 30 irreducible k-points) to 6 s (20 bands, 180 irreducible k-points) on 4 vCPUs (AMD EPYC), summing to 15 s.", "Together these used 83 vCPU-minutes."]}}